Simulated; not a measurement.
{"formula": "C3H7ClN8", "space_group": "P-1", "property": "band gap", "method": {"name": "HSE06, without phonons or spin–orbit coupling, but for the values that name the coupling", "program": "dft", "known_error": "In our tests on crystals of molecules or rare-gas atoms, HSE06's gap was 2 to 4.6 eV narrower than our G₀W₀'s and 3.8 narrower than one measured band gap, though 0.3 above one edge of absorption."}, "notes": ["Coordinates of k are in the reciprocal axes of the conventional cell."], "values": {"band_gap_eV": 5.25, "gap_type": "direct", "valence_top_at": "zone-boundary point k = (0.5, 0, 0.5)", "conduction_bottom_at": "zone-boundary point k = (0.5, 0, 0.5)", "least_direct_gap_eV": 5.25, "band_gap_with_spin_orbit_eV": 5.25}, "structure": {"cell": {"a": 6.839, "b": 6.691, "c": 8.232, "alpha": 86.38, "beta": 78.51, "gamma": 74.1}, "sites": [["C", "2i", 0.0116, 0.1777, 0.1869], ["C", "2i", 0.2522, 0.685, 0.1371], ["C", "2i", 0.288, 0.7986, 0.8817], ["H", "2i", 0.0268, 0.604, 0.3046], ["H", "2i", 0.1276, 0.0678, 0.3931], ["H", "2i", 0.2614, 0.5641, 0.3705], ["H", "2i", 0.2959, 0.0516, 0.6021], ["H", "2i", 0.293, 0.1609, 0.2297], ["H", "2i", 0.3763, 0.8005, 0.5423], ["H", "2i", 0.4452, 0.3038, 0.8502], ["N", "2i", 0.0377, 0.2472, 0.0313], ["N", "2i", 0.1503, 0.1451, 0.284], ["N", "2i", 0.1548, 0.737, 0.0067], ["N", "2i", 0.1708, 0.6282, 0.2866], ["N", "2i", 0.1815, 0.8583, 0.7565], ["N", "2i", 0.2528, 0.9171, 0.5961], ["N", "2i", 0.4412, 0.7148, 0.081], ["N", "2i", 0.4672, 0.7887, 0.918], ["Cl", "2i", 0.3155, 0.3778, 0.6256]], "relaxed_in": "r²SCAN+rVV10", "starting_structure": "a calculated one from the Materials Cloud three-dimensional crystals database, as copied in the data set Massive Atomic Diversity"}, "ground_state": {"method": "r²SCAN+rVV10", "program": "dft", "energy_above_hull_meV_per_atom": 230, "band_gap_eV": 4.33, "magnetic_order": "none"}, "notes_on_the_results": {"notes": ["The valence bands are as high at the zone-boundary point k = (0.5, 0.5, 0), to within 0.01 eV.", "Spin–orbit coupling doesn't change the gap in r²SCAN on this structure, and so is taken not to change HSE06's."]}, "run_times": {"this_property": ["HSE06 single point with band energies (38 atoms, 18 k-points, bands at 7 k-points): 17 s on 16 vCPUs (AMD EPYC).", "r²SCAN single point, 2 runs (38 atoms): 4 s (36 k-points) and 20 s (120 k-points) on 16 vCPUs.", "r²SCAN single point with band energies, 2 runs (38 atoms, 36 k-points): 13 s (bands at 22 k-points) and 23 s (bands at 105 k-points) on 16 vCPUs (Intel Xeon).", "r²SCAN+SOC single point with band energies (38 atoms, 36 k-points, with a search for the band edges over many further k-points): 40 s on 16 vCPUs (AMD EPYC).", "Together these used 31 vCPU-minutes.", "Of these, the runs added for a study of the band edges with spin–orbit coupling (methods run: r²SCAN, r²SCAN+SOC) used 27 vCPU-minutes.", "A calculation may also rest on runs that weren't added for it."]}}